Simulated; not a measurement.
{"formula": "Ba2SrSeO6", "space_group": "Fm-3m", "property": "point defect", "of": {"defect": "Li on Sr's site"}, "method": {"name": "HSE06 supercell at one k-point, with the atoms held where r²SCAN left them after a search in PBEsol, and corrected for its size", "program": "VASP 6.6.1, with our DFT code for the band gap and the permittivities, and pydefect 0.10.1 for the correction", "known_error": "Only two deep acceptors' levels were checked, which were 0.06 and 0.13 eV deeper than measured; it binds localised holes less deeply than our study in r²SCAN, by up to 2 eV in the widest gaps."}, "notes": ["Charges from +1 to −1 were calculated, in a supercell of 60 atoms whose images lie 10.3 Å apart. There, at one mean-value k-point, away from Γ, VASP relaxed nine defect structures with PBEsol, and then, with r²SCAN, the best at each charge that the defect held. A relaxation stops, often at its first step in the second functional, once it is predicted to gain under 4 meV more in the first or 8 meV in the second, and that gain is counted. One that runs out of steps may have up to 50 meV left. The size correction (after Kumagai and Oba) uses a static permittivity of 16.8.", "This Li has no valence electron left to give once the defect's charge is −1, so at +1 the further holes are on the host's atoms. Only the nearest neighbours are listed, so longer bonds may be left out.", "The remaining notes are on the crystal's structure and ground state.", "The gap in r²SCAN is typically 20 to 30% too narrow, by our tests."], "caution": "Some of these results are doubtful; see the notes after them.", "values": {"host_band_gap_eV": 4.57, "stable_charges": null, "transition_levels": [{"charges": "+1/0", "above_valence_band_eV": null, "below_conduction_band_eV": null}, {"charges": "0/-1", "above_valence_band_eV": null, "below_conduction_band_eV": null}]}, "structure": {"cell": {"a": 8.379}, "sites": [["Ba", "8c", 0.25, 0.25, 0.25], ["Sr", "4a", 0, 0, 0], ["Se", "4b", 0.5, 0.5, 0.5], ["O", "24e", 0.2838, 0, 0]], "relaxed_in": "r²SCAN", "starting_structure": "a calculated one from the Materials Project"}, "ground_state": {"method": "r²SCAN", "program": "our DFT code", "energy_above_hull_meV_per_atom": 0, "magnetic_order": "none"}, "notes_on_the_results": {"notes": ["VASP then ran HSE06 on three of the defect's structures and on the perfect cell, with the atoms held. Those are the states that were stable in r²SCAN or might become so, and the hybrid hasn't tested any other charge. The valence-band top is the perfect cell's highest level, moved by r²SCAN's step from its k-point to the true top, and the gap of 4.6 eV is HSE06's by our DFT code.", "As the Fermi level rises through the gap, the defect's charge seems to go from +1 to 0, then −1. (+1/0) isn't settled: at a charge of 0, the study in r²SCAN, with self-interaction taken out, traps its hole, and the hybrid binds it less than that study does, and by under 0.6 eV if at all, on a structure from that study. The charge of +1 may not be stable at all, since the state at a charge of 0 may lie lower. (0/−1) isn't settled: at a charge of 0, the study in r²SCAN, with self-interaction taken out, traps its hole, and the hybrid binds it less than that study does, and by under 0.6 eV if at all, on a structure from that study. Whatever that state's energy, the charges +1 and −1 cross 0.58 eV above the valence-band top and 3.99 eV below the conduction-band bottom, so the acceptor level is at least that deep.", "Counting from the valence-band top, the study from r²SCAN's energies, in the same gap, has (+1/0) unsettled at 0.01 eV; (0/−1) at 0.89 eV. That study's energy at a charge of 0 isn't plain r²SCAN's, whose self-interaction tends to spread a carrier. The trapped hole's energy is taken from its orbital, as calculated in the same structure without that carrier.", "At a charge of −1, it has 6 O at 2.28 to 2.36 Å, where Sr had 6 O at 2.38 Å. At a charge of +1, it has 5 O at 2.00 to 2.50 Å, where Sr had 6 O at 2.38 Å (of which 1 O is now 2.81 Å away), and lies 0.3 Å off the site, and two O have formed a bond of 1.53 Å.", "With self-interaction taken out, the study in r²SCAN traps a hole 0.89 eV from the valence-band top, at a charge of 0. Methods can differ by half an eV or more on such a carrier, even on one structure.", "These further numbers aren't settled. A state at a charge of 0 isn't counted, since a carrier is bound less than in r²SCAN with its self-interaction taken out. If it is counted, then by HSE06's own states, at +1, 0 and −1, (+1/0) lies 0.57 eV above the valence-band top, and (0/−1) lies 0.59 eV above the valence-band top.", "HSE06 often makes so wide a gap too narrow, by a few tenths of an eV or, in the widest, by over 2 eV, so levels may lie further from one edge or both than is given, and one just inside the true gap may be missed."]}, "run_times": {"this_property": ["Our DFT code, r²SCAN single point (10 atoms, 4×4×4 k-mesh): 4 s on 4 vCPUs (AMD EPYC 9R45).", "Our DFT code, HSE06 single point with band energies (10 atoms, 4×4×4 k-mesh, bands at 1 k-point): 20 s on 16 vCPUs (Intel Xeon).", "Our DFT code, r²SCAN single point with band energies (10 atoms, 5×5×5 k-mesh, bands at 4 k-points): 9 s on 4 vCPUs (Intel Xeon).", "Our DFT code, r²SCAN DFPT Γ-point phonons, permittivity and Born charges with their ground state (10 atoms, 4×4×4 k-mesh, further k-points of its own for the field's response): 54 s on 4 vCPUs (Intel Xeon Platinum 8488C).", "pydefect, finite-size charge corrections, 13 runs: 1 to 2 s each on 4 vCPUs (AMD EPYC), summing to 22 s.", "Its runs, timed or not, include those on the perfect crystal, and the semilocal search for the defect's structures."]}}